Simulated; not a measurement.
{"material": "amorphous Ca₀.₆La₀.₄O₁.₂ on 4H-SiC", "family": "amorphous insulators on GaN and silicon carbide", "design": {"channel": "4H-SiC", "host": "Ca", "guest": "La", "share": 0.4, "nitrogen": 0}, "what": "one periodic stack of amorphous Ca₀.₆La₀.₄O₁.₂ and 4H-SiC(0001), with two interfaces", "formula": "Ca27La18C120H24O66Si120", "method": "Quenched from the melt with the learned potential PET-MAD, and partly relaxed in r²SCAN with the channel's inner planes held. The barriers use this stack's line-up, HSE06 edges for the channel, and dielectric-dependent PBE0 edges for the vibrating glass. The channel is two mirrored halves, whose backs are capped with hydrogen and face each other across a gap.", "check_against_measurements": {"summary": "Barriers for holes were compared with 18 photoemission values from three groups, mostly of simple oxides on GaN. A change of insulator within one group's values was 0.63 eV off, against 1.03 eV for predicting no change, but among the metal oxides alone it was hardly better than predicting no change. Barriers for electrons failed the same check (1.6 eV off, no better than no change), and oxynitrides, the interface's own dipole and the other properties are unchecked.", "properties": {"barrier for holes": {"bar": "missed, with an error in a change of 0.63 eV, where 0.5 was allowed and predicting no change gives 1.03", "least_change_taken_as_resolved": "0.65 eV"}}, "failed": {"barrier for electrons": "an error in a change of 1.63 eV, against a bar of 0.50 and 1.60 for predicting no change"}}, "known_limit": "Against 12 measured cases on GaN and SiC, ten of this method's conduction edges were within about 0.8 eV, as often high as low. MgO's was about 3 eV too low, and that of an oxide of Al and Ti 1.5 eV too high. So a change in the barrier for electrons between insulators was no better than predicting none.", "caveats": ["By our own rule, a cell is partly crystallised if its cations' strongest Bragg peak is over half a perfect crystal's. Glassy ones have 0.15 to 0.4 of it, and some lie between.", "The hybrid's gaps of these glasses can miss those of real films by about 2 eV either way. Silica's is 9.9 eV against a measured 8.9 (Afanas'ev and Stesmans, 2000), and MgO's barriers on GaN are 2.3 eV for holes and 0.1 for electrons, against a measured 1.2 and 2.8 (Supardan and colleagues, 2019)."], "quench_ps": 13.8, "partly_crystallised": false, "strongest_bragg_peak_of_the_cations": 0.368, "barriers_ev": {"electrons": -1.566, "holes": 3.113}, "r2scan_gap_at_one_k_point_ev": 0.034, "largest_force_left_ev_angstrom": 0.363, "structure_from_learned_potential": {"lattice_angstrom": [[9.228, 5.328, 0.0], [-9.228, 5.328, 0.0], [0.0, 0.0, 56.461]], "sites_fractional": [["Si", 0.0022, 0.5007, 0.4863], ["Si", 0.1675, 0.8324, 0.4858], ["Si", 0.9978, 0.0022, 0.4849], ["Si", 0.1691, 0.3329, 0.4857], ["Si", 0.336, 0.663, 0.4867], ["Si", 0.3318, 0.1657, 0.4864], ["Si", 0.5027, 0.5003, 0.4849], ["Si", 0.6675, 0.8374, 0.4852], ["Si", 0.5003, 0.998, 0.4864], ["Si", 0.6682, 0.3358, 0.4857], ["Si", 0.8345, 0.6686, 0.4846], ["Si", 0.8347, 0.17, 0.4856], ["C", 0.1685, 0.6663, 0.475], ["C", 0.334, 0.9999, 0.475], ["C", 0.1673, 0.1664, 0.4742], ["C", 0.3348, 0.4987, 0.4741], ["C", 0.4991, 0.8327, 0.4743], ["C", 0.4996, 0.3314, 0.4743], ["C", 0.6681, 0.6694, 0.4739], ["C", 0.833, 0.0029, 0.4737], ["C", 0.6659, 0.1668, 0.4747], ["C", 0.8357, 0.5011, 0.4742], ["C", 0.002, 0.8353, 0.4742], ["C", 0.0025, 0.3353, 0.4745], ["Si", 0.167, 0.6664, 0.4413], ["Si", 0.3336, 0.0001, 0.4413], ["Si", 0.1671, 0.1668, 0.441], ["Si", 0.3334, 0.4998, 0.441], ["Si", 0.4995, 0.8332, 0.4411], ["Si", 0.4996, 0.3325, 0.441], ["Si", 0.6667, 0.6672, 0.4408], ["Si", 0.8331, 0.0006, 0.4407], ["Si", 0.6662, 0.1664, 0.4412], ["Si", 0.8338, 0.4999, 0.4409], ["Si", 0.0005, 0.8337, 0.4409], ["Si", 0.0005, 0.3339, 0.4411], ["C", 0.1667, 0.5, 0.4297], ["C", 0.3333, 0.8333, 0.4297], ["C", 0.1667, 1.0, 0.4297], ["C", 0.3333, 0.3333, 0.4297], ["C", 0.5, 0.6667, 0.4297], ["C", 0.5, 0.1667, 0.4297], ["C", 0.6667, 0.5, 0.4297], ["C", 0.8333, 0.8333, 0.4297], ["C", 0.6667, 1.0, 0.4297], ["C", 0.8333, 0.3333, 0.4297], ["C", 0.0, 0.6667, 0.4297], ["C", 0.0, 0.1667, 0.4297], ["Si", 0.1667, 0.5, 0.3962], ["Si", 0.3333, 0.8333, 0.3962], ["Si", 0.1667, 1.0, 0.3962], ["Si", 0.3333, 0.3333, 0.3962], ["Si", 0.5, 0.6667, 0.3962], ["Si", 0.5, 0.1667, 0.3962], ["Si", 0.6667, 0.5, 0.3962], ["Si", 0.8333, 0.8333, 0.3962], ["Si", 0.6667, 1.0, 0.3962], ["Si", 0.8333, 0.3333, 0.3962], ["Si", 0.0, 0.6667, 0.3962], ["Si", 0.0, 0.1667, 0.3962], ["C", 0.1667, 0.6667, 0.385], ["C", 0.3333, 0.0, 0.385], ["C", 0.1667, 0.1667, 0.385], ["C", 0.3333, 0.5, 0.385], ["C", 0.5, 0.8333, 0.385], ["C", 0.5, 0.3333, 0.385], ["C", 0.6667, 0.6667, 0.385], ["C", 0.8333, 0.0, 0.385], ["C", 0.6667, 0.1667, 0.385], ["C", 0.8333, 0.5, 0.385], ["C", 0.0, 0.8333, 0.385], ["C", 0.0, 0.3333, 0.385], ["Si", 0.1667, 0.6667, 0.3516], ["Si", 0.3333, 0.0, 0.3516], ["Si", 0.1667, 0.1667, 0.3516], ["Si", 0.3333, 0.5, 0.3516], ["Si", 0.5, 0.8333, 0.3516], ["Si", 0.5, 0.3333, 0.3516], ["Si", 0.6667, 0.6667, 0.3516], ["Si", 0.8333, 0.0, 0.3516], ["Si", 0.6667, 0.1667, 0.3516], ["Si", 0.8333, 0.5, 0.3516], ["Si", 0.0, 0.8333, 0.3516], ["Si", 0.0, 0.3333, 0.3516], ["C", 1.0, 0.5, 0.3405], ["C", 0.1667, 0.8333, 0.3405], ["C", 0.0, 0.0, 0.3405], ["C", 0.1667, 0.3333, 0.3405], ["C", 0.3333, 0.6667, 0.3405], ["C", 0.3333, 0.1667, 0.3405], ["C", 0.5, 0.5, 0.3405], ["C", 0.6667, 0.8333, 0.3405], ["C", 0.5, 1.0, 0.3405], ["C", 0.6667, 0.3333, 0.3405], ["C", 0.8333, 0.6667, 0.3405], ["C", 0.8333, 0.1667, 0.3405], ["Si", 1.0, 0.5, 0.307], ["Si", 0.1667, 0.8333, 0.307], ["Si", 0.0, 0.0, 0.307], ["Si", 0.1667, 0.3333, 0.307], ["Si", 0.3333, 0.6667, 0.307], ["Si", 0.3333, 0.1667, 0.307], ["Si", 0.5, 0.5, 0.307], ["Si", 0.6667, 0.8333, 0.307], ["Si", 0.5, 1.0, 0.307], ["Si", 0.6667, 0.3333, 0.307], ["Si", 0.8333, 0.6667, 0.307], ["Si", 0.8333, 0.1667, 0.307], ["C", 0.1667, 0.6667, 0.2958], ["C", 0.3333, 0.0, 0.2958], ["C", 0.1667, 0.1667, 0.2958], ["C", 0.3333, 0.5, 0.2958], ["C", 0.5, 0.8333, 0.2958], ["C", 0.5, 0.3333, 0.2958], ["C", 0.6667, 0.6667, 0.2958], ["C", 0.8333, 0.0, 0.2958], ["C", 0.6667, 0.1667, 0.2958], ["C", 0.8333, 0.5, 0.2958], ["C", 0.0, 0.8333, 0.2958], ["C", 0.0, 0.3333, 0.2958], ["H", 0.1667, 0.6667, 0.2769], ["H", 0.3333, 0.0, 0.2769], ["H", 0.1667, 0.1667, 0.2769], ["H", 0.3333, 0.5, 0.2769], ["H", 0.5, 0.8333, 0.2769], ["H", 0.5, 0.3333, 0.2769], ["H", 0.6667, 0.6667, 0.2769], ["H", 0.8333, 0.0, 0.2769], ["H", 0.6667, 0.1667, 0.2769], ["H", 0.8333, 0.5, 0.2769], ["H", 0.0, 0.8333, 0.2769], ["H", 0.0, 0.3333, 0.2769], ["Si", 0.005, 0.5063, 0.9977], ["Si", 0.167, 0.8372, 0.9974], ["Si", 0.0004, 0.0042, 0.9995], ["Si", 0.1673, 0.3349, 0.0077], ["Si", 0.3341, 0.6653, 0.999], ["Si", 0.339, 0.1688, 0.9999], ["Si", 0.5034, 0.4978, 0.0002], ["Si", 0.6701, 0.8324, 0.9983], ["Si", 0.5012, 0.9986, 0.9979], ["Si", 0.6705, 0.3329, 0.9991], ["Si", 0.8365, 0.6688, 0.9986], ["Si", 0.8328, 0.1655, 0.9979], ["C", 0.1694, 0.6702, 0.0102], ["C", 0.3353, 0.0001, 0.0104], ["C", 0.1698, 0.1681, 0.0117], ["C", 0.3361, 0.5012, 0.0118], ["C", 0.5018, 0.8325, 0.0101], ["C", 0.5039, 0.333, 0.0117], ["C", 0.6687, 0.6669, 0.0109], ["C", 0.8334, 0.0012, 0.0107], ["C", 0.6676, 0.1647, 0.0104], ["C", 0.8368, 0.5015, 0.0104], ["C", 0.0018, 0.8371, 0.0104], ["C", 0.9991, 0.3344, 0.0106], ["Si", 0.167, 0.6681, 0.0437], ["Si", 0.3341, 0.9995, 0.0438], ["Si", 0.1671, 0.1657, 0.0453], ["Si", 0.3347, 0.5014, 0.0454], ["Si", 0.5004, 0.8338, 0.0437], ["Si", 0.5015, 0.3332, 0.0445], ["Si", 0.6677, 0.667, 0.0441], ["Si", 0.8324, 0.9995, 0.044], ["Si", 0.6662, 0.1656, 0.0439], ["Si", 0.8341, 0.5008, 0.0438], ["Si", 0.0001, 0.8335, 0.0439], ["Si", 0.9984, 0.3335, 0.0448], ["C", 0.1667, 0.5, 0.0556], ["C", 0.3333, 0.8333, 0.0556], ["C", 0.1667, 1.0, 0.0556], ["C", 0.3333, 0.3333, 0.0556], ["C", 0.5, 0.6667, 0.0556], ["C", 0.5, 0.1667, 0.0556], ["C", 0.6667, 0.5, 0.0556], ["C", 0.8333, 0.8333, 0.0556], ["C", 0.6667, 1.0, 0.0556], ["C", 0.8333, 0.3333, 0.0556], ["C", 0.0, 0.6667, 0.0556], ["C", 0.0, 0.1667, 0.0556], ["Si", 0.1667, 0.5, 0.0892], ["Si", 0.3333, 0.8333, 0.0892], ["Si", 0.1667, 1.0, 0.0892], ["Si", 0.3333, 0.3333, 0.0892], ["Si", 0.5, 0.6667, 0.0892], ["Si", 0.5, 0.1667, 0.0892], ["Si", 0.6667, 0.5, 0.0892], ["Si", 0.8333, 0.8333, 0.0892], ["Si", 0.6667, 1.0, 0.0892], ["Si", 0.8333, 0.3333, 0.0892], ["Si", 0.0, 0.6667, 0.0892], ["Si", 0.0, 0.1667, 0.0892], ["C", 0.1667, 0.6667, 0.1004], ["C", 0.3333, 0.0, 0.1004], ["C", 0.1667, 0.1667, 0.1004], ["C", 0.3333, 0.5, 0.1004], ["C", 0.5, 0.8333, 0.1004], ["C", 0.5, 0.3333, 0.1004], ["C", 0.6667, 0.6667, 0.1004], ["C", 0.8333, 0.0, 0.1004], ["C", 0.6667, 0.1667, 0.1004], ["C", 0.8333, 0.5, 0.1004], ["C", 0.0, 0.8333, 0.1004], ["C", 0.0, 0.3333, 0.1004], ["Si", 0.1667, 0.6667, 0.1338], ["Si", 0.3333, 0.0, 0.1338], ["Si", 0.1667, 0.1667, 0.1338], ["Si", 0.3333, 0.5, 0.1338], ["Si", 0.5, 0.8333, 0.1338], ["Si", 0.5, 0.3333, 0.1338], ["Si", 0.6667, 0.6667, 0.1338], ["Si", 0.8333, 0.0, 0.1338], ["Si", 0.6667, 0.1667, 0.1338], ["Si", 0.8333, 0.5, 0.1338], ["Si", 0.0, 0.8333, 0.1338], ["Si", 0.0, 0.3333, 0.1338], ["C", 1.0, 0.5, 0.1448], ["C", 0.1667, 0.8333, 0.1448], ["C", 0.0, 0.0, 0.1448], ["C", 0.1667, 0.3333, 0.1448], ["C", 0.3333, 0.6667, 0.1448], ["C", 0.3333, 0.1667, 0.1448], ["C", 0.5, 0.5, 0.1448], ["C", 0.6667, 0.8333, 0.1448], ["C", 0.5, 1.0, 0.1448], ["C", 0.6667, 0.3333, 0.1448], ["C", 0.8333, 0.6667, 0.1448], ["C", 0.8333, 0.1667, 0.1448], ["Si", 1.0, 0.5, 0.1784], ["Si", 0.1667, 0.8333, 0.1784], ["Si", 0.0, 0.0, 0.1784], ["Si", 0.1667, 0.3333, 0.1784], ["Si", 0.3333, 0.6667, 0.1784], ["Si", 0.3333, 0.1667, 0.1784], ["Si", 0.5, 0.5, 0.1784], ["Si", 0.6667, 0.8333, 0.1784], ["Si", 0.5, 1.0, 0.1784], ["Si", 0.6667, 0.3333, 0.1784], ["Si", 0.8333, 0.6667, 0.1784], ["Si", 0.8333, 0.1667, 0.1784], ["C", 0.1667, 0.6667, 0.1895], ["C", 0.3333, 0.0, 0.1895], ["C", 0.1667, 0.1667, 0.1895], ["C", 0.3333, 0.5, 0.1895], ["C", 0.5, 0.8333, 0.1895], ["C", 0.5, 0.3333, 0.1895], ["C", 0.6667, 0.6667, 0.1895], ["C", 0.8333, 0.0, 0.1895], ["C", 0.6667, 0.1667, 0.1895], ["C", 0.8333, 0.5, 0.1895], ["C", 0.0, 0.8333, 0.1895], ["C", 0.0, 0.3333, 0.1895], ["H", 0.1667, 0.6667, 0.2085], ["H", 0.3333, 0.0, 0.2085], ["H", 0.1667, 0.1667, 0.2085], ["H", 0.3333, 0.5, 0.2085], ["H", 0.5, 0.8333, 0.2085], ["H", 0.5, 0.3333, 0.2085], ["H", 0.6667, 0.6667, 0.2085], ["H", 0.8333, 0.0, 0.2085], ["H", 0.6667, 0.1667, 0.2085], ["H", 0.8333, 0.5, 0.2085], ["H", 0.0, 0.8333, 0.2085], ["H", 0.0, 0.3333, 0.2085], ["La", 0.2145, 0.2845, 0.9511], ["La", 0.898, 0.8311, 0.6966], ["O", 0.6728, 0.3451, 0.5146], ["O", 0.6645, 0.823, 0.6009], ["Ca", 0.0761, 0.5799, 0.5943], ["O", 0.5113, 0.5005, 0.5134], ["O", 0.3331, 0.168, 0.5689], ["O", 0.7476, 0.3926, 0.7237], ["Ca", 0.3108, 0.7934, 0.9474], ["Ca", 0.322, 0.7984, 0.5388], ["Ca", 0.6583, 0.7953, 0.895], ["O", 0.1273, 0.2732, 0.667], ["La", 0.384, 0.7966, 0.6532], ["Ca", 0.6869, 0.7838, 0.6411], ["Ca", 0.3506, 0.3625, 0.5377], ["O", 0.0119, 0.0326, 0.9714], ["O", 0.5031, 0.9661, 0.5704], ["O", 0.9962, 0.708, 0.7214], ["La", 0.703, 0.0668, 0.5988], ["O", 0.6283, 0.5602, 0.6251], ["O", 0.9581, 0.197, 0.6219], ["O", 0.679, 0.8334, 0.9696], ["O", 0.1749, 0.69, 0.6808], ["O", 0.0652, 0.3192, 0.9244], ["Ca", 0.6273, 0.4631, 0.6993], ["O", 0.4121, 0.4203, 0.927], ["O", 0.4702, 0.9681, 0.689], ["O", 0.7094, 0.6599, 0.7812], ["La", 0.0743, 0.1794, 0.8957], ["O", 0.4989, 0.9938, 0.9686], ["La", 0.9343, 0.8707, 0.9405], ["O", 0.5936, 0.2197, 0.6202], ["Ca", 0.5599, 0.7953, 0.7025], ["La", 0.8434, 0.5195, 0.5408], ["O", 0.5273, 0.5243, 0.5661], ["O", 0.884, 0.1285, 0.5685], ["O", 0.4996, 0.9939, 0.5157], ["O", 0.491, 0.4876, 0.9721], ["O", 0.6458, 0.3222, 0.9204], ["Ca", 0.0137, 0.3266, 0.5376], ["O", 0.8438, 0.5453, 0.5968], ["La", 0.5665, 0.3637, 0.5891], ["Ca", 0.5078, 0.1343, 0.6596], ["Ca", 0.6528, 0.109, 0.7154], ["O", 0.089, 0.9906, 0.6035], ["O", 0.2937, 0.3696, 0.617], ["O", 0.0065, 0.5374, 0.636], ["La", 0.0932, 0.9453, 0.5404], ["O", 0.7876, 0.9796, 0.6942], ["O", 0.3392, 0.6554, 0.5151], ["La", 0.1041, 0.2148, 0.5883], ["La", 0.1398, 0.0795, 0.6424], ["O", 0.1475, 0.0908, 0.9255], ["O", 0.8368, 0.1787, 0.5143], ["Ca", 0.2364, 0.2256, 0.6954], ["O", 0.1683, 0.8326, 0.5151], ["O", 0.712, 0.6796, 0.9218], ["O", 0.5699, 0.906, 0.736], ["Ca", 0.1334, 0.4235, 0.6371], ["La", 0.9519, 0.5044, 0.699], ["Ca", 0.5052, 0.6479, 0.9447], ["Ca", 0.4359, 0.4508, 0.6493], ["O", 0.9919, 0.0046, 0.5136], ["O", 0.1769, 0.4516, 0.5734], ["O", 0.3001, 0.2812, 0.8783], ["O", 0.8444, 0.9856, 0.9123], ["O", 0.7627, 0.2826, 0.6738], ["La", 0.3111, 0.9723, 0.5939], ["Ca", 0.0588, 0.7477, 0.6531], ["O", 0.6888, 0.3128, 0.5631], ["O", 0.1659, 0.8424, 0.9689], ["O", 0.3261, 0.1627, 0.5157], ["O", 0.8353, 0.6704, 0.5135], ["La", 0.5106, 0.4088, 0.8925], ["Ca", 0.6259, 0.7615, 0.7563], ["O", 0.6313, 0.6496, 0.8605], ["O", 0.4459, 0.3006, 0.6759], ["O", 0.8378, 0.6735, 0.9701], ["Ca", 0.658, 0.6379, 0.8241], ["O", 0.1444, 0.9955, 0.6899], ["La", 0.4229, 0.606, 0.5932], ["O", 0.8362, 0.1731, 0.9694], ["Ca", 0.508, 0.1696, 0.5379], ["O", 0.9251, 0.8791, 0.6515], ["O", 0.6314, 0.9742, 0.6417], ["O", 0.2774, 0.9557, 0.64], ["Ca", 0.6676, 0.4968, 0.9466], ["O", 0.4982, 0.822, 0.9228], ["Ca", 0.2441, 0.8699, 0.7064], ["La", 0.8556, 0.7685, 0.5955], ["O", 0.2891, 0.6637, 0.6184], ["O", 0.8717, 0.7647, 0.5576], ["Ca", 0.6908, 0.9931, 0.9431], ["O", 0.3344, 0.1762, 0.9716], ["O", 0.9996, 0.4984, 0.5156], ["O", 0.1625, 0.7833, 0.5715], ["O", 0.836, 0.599, 0.6764], ["Ca", 0.6982, 0.0156, 0.5387], ["Ca", 0.8002, 0.5934, 0.749], ["Ca", 0.6613, 0.6814, 0.5353], ["O", 0.3358, 0.647, 0.9707], ["Ca", 0.4874, 0.1686, 0.9465], ["O", 0.6687, 0.3271, 0.9706], ["Ca", 0.8849, 0.3506, 0.9427], ["La", 0.8445, 0.1299, 0.6621], ["O", 0.0116, 0.5027, 0.9696], ["La", 0.7687, 0.4453, 0.6377], ["O", 0.1723, 0.3286, 0.5145], ["O", 0.6781, 0.6709, 0.7219], ["O", 0.4946, 0.6639, 0.6665], ["O", 0.6696, 0.849, 0.5139]]}, "structure_after_r2scan": {"lattice_angstrom": [[9.228, 5.328, 0.0], [-9.228, 5.328, 0.0], [0.0, 0.0, 56.461]], "sites_fractional": [["Si", 0.9977, 0.501, 0.4871], ["Si", 0.1658, 0.8337, 0.4855], ["Si", 0.9985, 0.0062, 0.4846], ["Si", 0.1668, 0.3341, 0.4854], ["Si", 0.3383, 0.6628, 0.4874], ["Si", 0.3293, 0.1646, 0.4852], ["Si", 0.5006, 0.4949, 0.4851], ["Si", 0.6684, 0.8367, 0.485], ["Si", 0.4965, 0.9942, 0.4861], ["Si", 0.6605, 0.327, 0.4848], ["Si", 0.8323, 0.6694, 0.4847], ["Si", 0.8324, 0.1687, 0.4852], ["C", 0.1679, 0.6656, 0.4761], ["C", 0.3325, 0.9986, 0.4747], ["C", 0.1661, 0.1683, 0.4738], ["C", 0.3348, 0.4985, 0.4746], ["C", 0.4988, 0.831, 0.4746], ["C", 0.4974, 0.3294, 0.4737], ["C", 0.6652, 0.6668, 0.4744], ["C", 0.8324, 0.0026, 0.4737], ["C", 0.6631, 0.1625, 0.4744], ["C", 0.8308, 0.499, 0.4751], ["C", 0.0001, 0.836, 0.4745], ["C", 1.0, 0.3363, 0.4748], ["Si", 0.1671, 0.6661, 0.4416], ["Si", 0.3334, 0.9997, 0.441], ["Si", 0.1667, 0.1672, 0.4407], ["Si", 0.3336, 0.5, 0.4411], ["Si", 0.4994, 0.8327, 0.4411], ["Si", 0.4992, 0.3324, 0.4406], ["Si", 0.6661, 0.6666, 0.4408], ["Si", 0.833, 0.0006, 0.4406], ["Si", 0.6656, 0.1653, 0.4409], ["Si", 0.833, 0.4996, 0.4411], ["Si", 0.0002, 0.834, 0.4408], ["Si", 0.0001, 0.3342, 0.4411], ["C", 0.1667, 0.5, 0.4297], ["C", 0.3333, 0.8333, 0.4297], ["C", 0.1667, 1.0, 0.4297], ["C", 0.3333, 0.3333, 0.4297], ["C", 0.5, 0.6667, 0.4297], ["C", 0.5, 0.1667, 0.4297], ["C", 0.6667, 0.5, 0.4297], ["C", 0.8333, 0.8333, 0.4297], ["C", 0.6667, 1.0, 0.4297], ["C", 0.8333, 0.3333, 0.4297], ["C", 0.0, 0.6667, 0.4297], ["C", 0.0, 0.1667, 0.4297], ["Si", 0.1667, 0.5, 0.3962], ["Si", 0.3333, 0.8333, 0.3962], ["Si", 0.1667, 1.0, 0.3962], ["Si", 0.3333, 0.3333, 0.3962], ["Si", 0.5, 0.6667, 0.3962], ["Si", 0.5, 0.1667, 0.3962], ["Si", 0.6667, 0.5, 0.3962], ["Si", 0.8333, 0.8333, 0.3962], ["Si", 0.6667, 1.0, 0.3962], ["Si", 0.8333, 0.3333, 0.3962], ["Si", 0.0, 0.6667, 0.3962], ["Si", 0.0, 0.1667, 0.3962], ["C", 0.1667, 0.6667, 0.385], ["C", 0.3333, 0.0, 0.385], ["C", 0.1667, 0.1667, 0.385], ["C", 0.3333, 0.5, 0.385], ["C", 0.5, 0.8333, 0.385], ["C", 0.5, 0.3333, 0.385], ["C", 0.6667, 0.6667, 0.385], ["C", 0.8333, 0.0, 0.385], ["C", 0.6667, 0.1667, 0.385], ["C", 0.8333, 0.5, 0.385], ["C", 0.0, 0.8333, 0.385], ["C", 0.0, 0.3333, 0.385], ["Si", 0.1667, 0.6667, 0.3516], ["Si", 0.3333, 0.0, 0.3516], ["Si", 0.1667, 0.1667, 0.3516], ["Si", 0.3333, 0.5, 0.3516], ["Si", 0.5, 0.8333, 0.3516], ["Si", 0.5, 0.3333, 0.3516], ["Si", 0.6667, 0.6667, 0.3516], ["Si", 0.8333, 0.0, 0.3516], ["Si", 0.6667, 0.1667, 0.3516], ["Si", 0.8333, 0.5, 0.3516], ["Si", 0.0, 0.8333, 0.3516], ["Si", 0.0, 0.3333, 0.3516], ["C", 1.0, 0.5, 0.3405], ["C", 0.1667, 0.8333, 0.3405], ["C", 0.0, 0.0, 0.3405], ["C", 0.1667, 0.3333, 0.3405], ["C", 0.3333, 0.6667, 0.3405], ["C", 0.3333, 0.1667, 0.3405], ["C", 0.5, 0.5, 0.3405], ["C", 0.6667, 0.8333, 0.3405], ["C", 0.5, 1.0, 0.3405], ["C", 0.6667, 0.3333, 0.3405], ["C", 0.8333, 0.6667, 0.3405], ["C", 0.8333, 0.1667, 0.3405], ["Si", 1.0, 0.5, 0.307], ["Si", 0.1667, 0.8333, 0.307], ["Si", 0.0, 0.0, 0.307], ["Si", 0.1667, 0.3333, 0.307], ["Si", 0.3333, 0.6667, 0.307], ["Si", 0.3333, 0.1667, 0.307], ["Si", 0.5, 0.5, 0.307], ["Si", 0.6667, 0.8333, 0.307], ["Si", 0.5, 1.0, 0.307], ["Si", 0.6667, 0.3333, 0.307], ["Si", 0.8333, 0.6667, 0.307], ["Si", 0.8333, 0.1667, 0.307], ["C", 0.1667, 0.6667, 0.2958], ["C", 0.3333, 0.0, 0.2958], ["C", 0.1667, 0.1667, 0.2958], ["C", 0.3333, 0.5, 0.2958], ["C", 0.5, 0.8333, 0.2958], ["C", 0.5, 0.3333, 0.2958], ["C", 0.6667, 0.6667, 0.2958], ["C", 0.8333, 0.0, 0.2958], ["C", 0.6667, 0.1667, 0.2958], ["C", 0.8333, 0.5, 0.2958], ["C", 0.0, 0.8333, 0.2958], ["C", 0.0, 0.3333, 0.2958], ["H", 0.1667, 0.6667, 0.2769], ["H", 0.3333, 0.0, 0.2769], ["H", 0.1667, 0.1667, 0.2769], ["H", 0.3333, 0.5, 0.2769], ["H", 0.5, 0.8333, 0.2769], ["H", 0.5, 0.3333, 0.2769], ["H", 0.6667, 0.6667, 0.2769], ["H", 0.8333, 0.0, 0.2769], ["H", 0.6667, 0.1667, 0.2769], ["H", 0.8333, 0.5, 0.2769], ["H", 0.0, 0.8333, 0.2769], ["H", 0.0, 0.3333, 0.2769], ["Si", 0.004, 0.5055, 0.998], ["Si", 0.1658, 0.8367, 0.9975], ["Si", 0.999, 0.0034, 0.9997], ["Si", 0.1661, 0.3347, 0.0081], ["Si", 0.3327, 0.6649, 0.9992], ["Si", 0.3373, 0.1685, 0.0], ["Si", 0.5018, 0.4969, 0.0001], ["Si", 0.6688, 0.8317, 0.9983], ["Si", 0.4995, 0.9982, 0.998], ["Si", 0.6687, 0.3315, 0.999], ["Si", 0.8351, 0.6677, 0.9986], ["Si", 0.8317, 0.1648, 0.9984], ["C", 0.1677, 0.6694, 0.0103], ["C", 0.3335, 0.9993, 0.0104], ["C", 0.1679, 0.1671, 0.0117], ["C", 0.3349, 0.5005, 0.0118], ["C", 0.5004, 0.8317, 0.0101], ["C", 0.5027, 0.3322, 0.0116], ["C", 0.6669, 0.6656, 0.0108], ["C", 0.8315, 0.9995, 0.0108], ["C", 0.6657, 0.1635, 0.0105], ["C", 0.8346, 0.5, 0.0103], ["C", 0.9996, 0.8355, 0.0104], ["C", 0.9975, 0.3336, 0.0108], ["Si", 0.167, 0.6683, 0.0438], ["Si", 0.3341, 0.9997, 0.0438], ["Si", 0.167, 0.1659, 0.0454], ["Si", 0.3347, 0.5013, 0.0454], ["Si", 0.5004, 0.834, 0.0437], ["Si", 0.5017, 0.3333, 0.0445], ["Si", 0.6676, 0.6669, 0.0441], ["Si", 0.8321, 0.9993, 0.0441], ["Si", 0.6659, 0.1655, 0.0439], ["Si", 0.8338, 0.5007, 0.0438], ["Si", 0.9998, 0.8333, 0.0439], ["Si", 0.9983, 0.3334, 0.045], ["C", 0.1667, 0.5, 0.0556], ["C", 0.3333, 0.8333, 0.0556], ["C", 0.1667, 1.0, 0.0556], ["C", 0.3333, 0.3333, 0.0556], ["C", 0.5, 0.6667, 0.0556], ["C", 0.5, 0.1667, 0.0556], ["C", 0.6667, 0.5, 0.0556], ["C", 0.8333, 0.8333, 0.0556], ["C", 0.6667, 1.0, 0.0556], ["C", 0.8333, 0.3333, 0.0556], ["C", 0.0, 0.6667, 0.0556], ["C", 0.0, 0.1667, 0.0556], ["Si", 0.1667, 0.5, 0.0892], ["Si", 0.3333, 0.8333, 0.0892], ["Si", 0.1667, 1.0, 0.0892], ["Si", 0.3333, 0.3333, 0.0892], ["Si", 0.5, 0.6667, 0.0892], ["Si", 0.5, 0.1667, 0.0892], ["Si", 0.6667, 0.5, 0.0892], ["Si", 0.8333, 0.8333, 0.0892], ["Si", 0.6667, 1.0, 0.0892], ["Si", 0.8333, 0.3333, 0.0892], ["Si", 0.0, 0.6667, 0.0892], ["Si", 0.0, 0.1667, 0.0892], ["C", 0.1667, 0.6667, 0.1004], ["C", 0.3333, 0.0, 0.1004], ["C", 0.1667, 0.1667, 0.1004], ["C", 0.3333, 0.5, 0.1004], ["C", 0.5, 0.8333, 0.1004], ["C", 0.5, 0.3333, 0.1004], ["C", 0.6667, 0.6667, 0.1004], ["C", 0.8333, 0.0, 0.1004], ["C", 0.6667, 0.1667, 0.1004], ["C", 0.8333, 0.5, 0.1004], ["C", 0.0, 0.8333, 0.1004], ["C", 0.0, 0.3333, 0.1004], ["Si", 0.1667, 0.6667, 0.1338], ["Si", 0.3333, 0.0, 0.1338], ["Si", 0.1667, 0.1667, 0.1338], ["Si", 0.3333, 0.5, 0.1338], ["Si", 0.5, 0.8333, 0.1338], ["Si", 0.5, 0.3333, 0.1338], ["Si", 0.6667, 0.6667, 0.1338], ["Si", 0.8333, 0.0, 0.1338], ["Si", 0.6667, 0.1667, 0.1338], ["Si", 0.8333, 0.5, 0.1338], ["Si", 0.0, 0.8333, 0.1338], ["Si", 0.0, 0.3333, 0.1338], ["C", 1.0, 0.5, 0.1448], ["C", 0.1667, 0.8333, 0.1448], ["C", 0.0, 0.0, 0.1448], ["C", 0.1667, 0.3333, 0.1448], ["C", 0.3333, 0.6667, 0.1448], ["C", 0.3333, 0.1667, 0.1448], ["C", 0.5, 0.5, 0.1448], ["C", 0.6667, 0.8333, 0.1448], ["C", 0.5, 1.0, 0.1448], ["C", 0.6667, 0.3333, 0.1448], ["C", 0.8333, 0.6667, 0.1448], ["C", 0.8333, 0.1667, 0.1448], ["Si", 1.0, 0.5, 0.1784], ["Si", 0.1667, 0.8333, 0.1784], ["Si", 0.0, 0.0, 0.1784], ["Si", 0.1667, 0.3333, 0.1784], ["Si", 0.3333, 0.6667, 0.1784], ["Si", 0.3333, 0.1667, 0.1784], ["Si", 0.5, 0.5, 0.1784], ["Si", 0.6667, 0.8333, 0.1784], ["Si", 0.5, 1.0, 0.1784], ["Si", 0.6667, 0.3333, 0.1784], ["Si", 0.8333, 0.6667, 0.1784], ["Si", 0.8333, 0.1667, 0.1784], ["C", 0.1667, 0.6667, 0.1895], ["C", 0.3333, 0.0, 0.1895], ["C", 0.1667, 0.1667, 0.1895], ["C", 0.3333, 0.5, 0.1895], ["C", 0.5, 0.8333, 0.1895], ["C", 0.5, 0.3333, 0.1895], ["C", 0.6667, 0.6667, 0.1895], ["C", 0.8333, 0.0, 0.1895], ["C", 0.6667, 0.1667, 0.1895], ["C", 0.8333, 0.5, 0.1895], ["C", 0.0, 0.8333, 0.1895], ["C", 0.0, 0.3333, 0.1895], ["H", 0.1667, 0.6667, 0.2085], ["H", 0.3333, 0.0, 0.2085], ["H", 0.1667, 0.1667, 0.2085], ["H", 0.3333, 0.5, 0.2085], ["H", 0.5, 0.8333, 0.2085], ["H", 0.5, 0.3333, 0.2085], ["H", 0.6667, 0.6667, 0.2085], ["H", 0.8333, 0.0, 0.2085], ["H", 0.6667, 0.1667, 0.2085], ["H", 0.8333, 0.5, 0.2085], ["H", 0.0, 0.8333, 0.2085], ["H", 0.0, 0.3333, 0.2085], ["La", 0.202, 0.2799, 0.9521], ["La", 0.8543, 0.8261, 0.6985], ["O", 0.6475, 0.314, 0.514], ["O", 0.6163, 0.8029, 0.6024], ["Ca", 0.9979, 0.5389, 0.5928], ["O", 0.5079, 0.482, 0.5141], ["O", 0.2791, 0.1417, 0.5698], ["O", 0.6848, 0.3937, 0.7234], ["Ca", 0.3049, 0.7911, 0.9477], ["Ca", 0.2902, 0.7815, 0.538], ["Ca", 0.6501, 0.794, 0.8959], ["O", 0.0704, 0.244, 0.6675], ["La", 0.3342, 0.7605, 0.6586], ["Ca", 0.6288, 0.756, 0.6429], ["Ca", 0.3267, 0.3317, 0.5366], ["O", 0.0089, 0.0305, 0.9715], ["O", 0.4418, 0.914, 0.5735], ["O", 0.948, 0.6998, 0.724], ["La", 0.6576, 0.0471, 0.6], ["O", 0.5897, 0.537, 0.6278], ["O", 0.8927, 0.1754, 0.6215], ["O", 0.6757, 0.8302, 0.9695], ["O", 0.1196, 0.675, 0.6832], ["O", 0.0494, 0.311, 0.9257], ["Ca", 0.568, 0.4749, 0.6978], ["O", 0.3869, 0.4148, 0.9263], ["O", 0.4207, 0.9433, 0.6919], ["O", 0.668, 0.6557, 0.7841], ["La", 0.0749, 0.1787, 0.897], ["O", 0.4945, 0.9915, 0.9687], ["La", 0.9296, 0.868, 0.9409], ["O", 0.5542, 0.206, 0.6217], ["Ca", 0.5218, 0.7874, 0.7073], ["La", 0.783, 0.4873, 0.5385], ["O", 0.4595, 0.5055, 0.5686], ["O", 0.836, 0.1031, 0.5699], ["O", 0.4885, 0.9814, 0.5157], ["O", 0.4884, 0.4862, 0.9719], ["O", 0.6247, 0.319, 0.9195], ["Ca", 0.0056, 0.332, 0.5365], ["O", 0.782, 0.5118, 0.5986], ["La", 0.5099, 0.3439, 0.5913], ["Ca", 0.4621, 0.1085, 0.6601], ["Ca", 0.6052, 0.096, 0.7165], ["O", 0.0292, 0.9538, 0.6049], ["O", 0.2225, 0.277, 0.6208], ["O", 0.9827, 0.5379, 0.6341], ["La", 0.0111, 0.8788, 0.5381], ["O", 0.7457, 0.978, 0.6989], ["O", 0.3533, 0.659, 0.5164], ["La", 0.0573, 0.1836, 0.588], ["La", 0.102, 0.0619, 0.6438], ["O", 0.1445, 0.0845, 0.926], ["O", 0.8329, 0.1779, 0.5141], ["Ca", 0.1949, 0.2161, 0.6958], ["O", 0.1616, 0.8361, 0.515], ["O", 0.6926, 0.6653, 0.9214], ["O", 0.5328, 0.9074, 0.7403], ["Ca", 0.0784, 0.3856, 0.6359], ["La", 0.8936, 0.4889, 0.7015], ["Ca", 0.496, 0.6434, 0.9447], ["Ca", 0.3821, 0.4387, 0.6482], ["O", 0.9957, 0.0191, 0.5136], ["O", 0.1223, 0.4315, 0.5777], ["O", 0.2902, 0.2751, 0.877], ["O", 0.8405, 0.978, 0.9134], ["O", 0.7235, 0.2641, 0.6746], ["La", 0.2517, 0.9475, 0.5939], ["Ca", 0.013, 0.7332, 0.6546], ["O", 0.6243, 0.2919, 0.5639], ["O", 0.163, 0.8409, 0.969], ["O", 0.3225, 0.1627, 0.5142], ["O", 0.8336, 0.6792, 0.514], ["La", 0.5038, 0.4114, 0.8937], ["Ca", 0.5962, 0.7719, 0.7604], ["O", 0.6149, 0.6386, 0.8618], ["O", 0.3969, 0.284, 0.6748], ["O", 0.8347, 0.6701, 0.9699], ["Ca", 0.6289, 0.6211, 0.8259], ["O", 0.1021, 0.982, 0.6916], ["La", 0.3752, 0.6229, 0.5902], ["O", 0.8343, 0.1704, 0.9699], ["Ca", 0.466, 0.1375, 0.5377], ["O", 0.868, 0.8782, 0.6549], ["O", 0.5724, 0.9458, 0.6445], ["O", 0.2354, 0.9207, 0.6405], ["Ca", 0.6627, 0.4932, 0.9474], ["O", 0.4935, 0.8218, 0.9232], ["Ca", 0.1923, 0.853, 0.7092], ["La", 0.7948, 0.7377, 0.5968], ["O", 0.3002, 0.5913, 0.6294], ["O", 0.7906, 0.7171, 0.5588], ["Ca", 0.6853, 0.9911, 0.944], ["O", 0.3303, 0.1762, 0.9718], ["O", 0.9858, 0.501, 0.5169], ["O", 0.1101, 0.7487, 0.5728], ["O", 0.7909, 0.5895, 0.6773], ["Ca", 0.6873, 0.0131, 0.5368], ["Ca", 0.7479, 0.5842, 0.7499], ["Ca", 0.5889, 0.6648, 0.5362], ["O", 0.3326, 0.6469, 0.9708], ["Ca", 0.4742, 0.1624, 0.9463], ["O", 0.6652, 0.322, 0.9703], ["Ca", 0.8797, 0.347, 0.9442], ["La", 0.7983, 0.1012, 0.6634], ["O", 0.0115, 0.5018, 0.9699], ["La", 0.731, 0.4247, 0.6395], ["O", 0.1677, 0.3367, 0.5144], ["O", 0.6408, 0.6767, 0.7258], ["O", 0.4731, 0.6417, 0.6743], ["O", 0.6774, 0.8482, 0.5139]]}, "definitions": "The barrier for holes is the channel's valence edge less the insulator's, and that for electrons is the insulator's conduction edge less the channel's. By our own rule, the glass's valence edge passes over one filled level for every 20 anions, which in oxides usually puts it 0.2 to 0.7 eV under the highest, and with nitrogen can put it further. Its conduction edge passes over up to as many empty levels that are spread over fewer than ten atoms.", "run_times": ["r²SCAN and HSE06 on the channel's crystal (8 atoms): 8 s on 16 vCPUs (Intel Xeon).", "melt, quench and vibrations of the glass with PET-MAD, 6 runs (99 atoms): 1,885 to 1,964 s each on 4 vCPUs (AMD EPYC).", "r²SCAN relaxation of the glass in the DFT code, 6 runs (99 atoms): 185 to 927 s each on 16 vCPUs (AMD EPYC, Intel Xeon).", "levels of the glass in the DFT code, once with HSE06 and twice with dielectric-dependent PBE0, 6 runs (99 atoms): 221 to 698 s each on 16 vCPUs (AMD EPYC).", "melt and quench of the insulator on the channel with PET-MAD, 10 runs (279 atoms): 1,130 to 1,645 s each on 16 vCPUs (AMD EPYC, Intel Xeon).", "r²SCAN relaxation of the stack in the DFT code, 10 runs (375 atoms): 328 to 1,493 s each on 16 vCPUs (Intel Xeon)."]}